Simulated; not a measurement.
{"film": "amorphous In–Ga–Zn oxide (In:Ga:Zn = 1:3:6)", "defect": "two H in an oxygen vacancy", "method": "Plane-wave PAW DFT in VASP 6.6.1, with the potentials In_d, Ga_d_GW, Zn, O and H, at 450 eV, in a periodic amorphous cell of about 72 metal atoms, made self-consistent at the one k-point (¼, ¼, ¼). Each run begins with a rough one in PBEsol, which in a charged cell gives a BRMIX warning, as it starts from neutral atoms. Every run is a single point at a structure that r²SCAN relaxed in our DFT code, in a cell that a learned potential had quenched. A defect's structure is a minimum from a search about one site. It needn't be the lowest there, nor its charge the stable one. The cell has one defect for about 100 O, and a uniform background cancels any charge. Its O are matched to the perfect film's by the least movement, which also names any vacant site, and a distance from the defect is from the nearest of that site and its H. r²SCAN and LAK are meta-GGAs, and HSE06 is a screened hybrid. A shift is a core electron's binding energy, as XPS sees it, less its element's mean in the perfect cell. An initial-state shift has no hole, and is that of the depth of r²SCAN's 1s level, for the metals too. A shift with the hole comes from the cost in total energy of taking an electron from one atom's O 1s, In 3d, Ga 2p or Zn 2p shell and out of the cell, while the valence electrons relax, without spin, and the atoms and the other core electrons are held. That cost less the 1s level's depth is set against its mean over eight O, or two atoms of that metal, drawn at random from the perfect cell, and the difference is added to the initial-state shift. A defect's cell is aligned with the perfect one on the levels of the half of the atoms that lie furthest from the defect. The atoms described are any hydroxyl's O, the nearest metal to any H on metal and, where electrons are trapped, the nearby metal or pair of metals whose spheres gain most s electrons in r²SCAN. Beside an H, those must also match the metals that hold the electrons in our DFT code. If that leaves no O or no metal, the most changed one is added, which is that within 4 Å whose 1s level the defect moves most, up or down. In, Ga and Zn count as bonded to O within 2.65, 2.35 and 2.5 Å, and to H within 2.45, 2.2 and 2.25, and H to O within 1.3.", "film's_making": "The film is modelled by 8 cubic, periodic and stoichiometric cells of 154 atoms, with no surface and no hydrogen of their own. A learned potential cooled each from a melt, at 10 K/ps from 1,900 to 700 K, at no pressure. r²SCAN relaxed the cells to zero pressure, though a cube keeps a shear stress of about 1 GPa, and aged them: it put a vacancy (neutral, and +2) or a proton at each O, or a hydride beside each metal atom, relaxed, undid that and relaxed again, and kept any form that was over 0.04 eV lower with no O–O or metal–metal bond. A wider search can still find lower ones. A sputtered or ALD film isn't made so, and its structure may differ.", "known_errors": "An initial-state shift can have the wrong sign beside a defect: in our first 450 or so defects, r²SCAN's hole added 0.4 to 1.0 eV at a hydroxyl, and took 0.3 to 1.0 eV from a metal with trapped electrons, 0.2 ± 0.1 from a hydride's metal and 0.1 ± 0.2 from an O beside a vacancy. Beside a charged defect that was alone, with no free carriers, the shifts would be roughly 0.2 eV higher for each positive charge and lower for each negative one, which can be 100% of them, and that isn't added. The few drawn atoms leave the zero of the shifts with a hole unsure by about 0.04 eV, or 8% of a shift of 0.5 eV. In five defects' cells, a cutoff of 600 eV or four k-points moved r²SCAN's shifts by at most 0.01 eV, or 2% of their mean size. Between gases, such shifts were within about 5% of those of PySCF with all electrons, though each metal had only two or three gases. No larger cell was tried, and no second code has repeated a film.", "lab_check": "Against hydroxyls' measured O 1s shifts in eight crystalline hydroxides and oxyhydroxides, r²SCAN's were 14% (0.16 eV) off on average, mostly too small, which passes our bar of 25%. LAK's and HSE06's were 12% off. In amorphous InGaZnO₄, ZnGa₂O₄ and ZnAl₂O₄, seven separations of O 1s from a metal's line, less the same in that metal's own oxide, were 92% (0.23 eV) off in r²SCAN, which misses that bar, though the sources themselves scatter by 0.1 to 0.3 eV. The shifts of metal–metal bonds in GaSe and InSe had the right sign and were 33% too small, but are too few for a test. No shift at a vacancy or a hydride was checked.", "series": "XPS shifts: pairs of H in oxygen vacancies in amorphous In–Ga–Zn oxide (In:Ga:Zn = 1:3:6)", "cell": {"name": "cell 6, site 96", "atoms_with_no_defect": "In7 Ga21 Zn42 O84", "side_Å": 12.43, "film's_density_g/cm³": 5.44}, "charge": "+2", "hydrogen_is": "one H on metal and a hydroxyl", "metals_about_the_vacant_site_in_the_perfect_film": "In3Zn", "atoms_within_4_Å_of_the_defect_or_described_below,_by_their_numbers_in_this_cell,_xyz_in_Å": "the vacant site: -0.42 -0.25 -0.48; H 153: 0.00 0.00 0.00; H 154: 0.27 -0.84 -2.63; O 101: 0.78 0.00 -2.72; O 79: -1.08 -2.04 -2.84; In 6: 0.62 -1.34 1.19; In 4: 1.60 0.89 -1.00; Zn 60: -2.88 0.12 -0.34; O 100: 2.45 -0.52 0.42; In 1: -1.00 1.34 -3.24; O 145: -2.02 1.46 0.91; Zn 55: -0.19 -2.66 -4.52; Zn 66: 1.42 0.05 -4.89; O 109: 1.74 -1.91 -4.64; O 91: -0.51 0.28 -4.97; O 126: -1.10 -2.54 0.94; O 93: -0.09 2.40 -1.65; Zn 48: 3.00 -1.87 -3.25; O 103: -3.02 -1.78 -0.91; Ga 18: -2.80 -1.35 -2.73; In 0: -1.33 -3.21 -1.01; O 106: -2.76 0.55 -2.42; Zn 30: -1.16 2.93 -0.05; In 5: -1.29 0.78 2.79; O 134: 0.15 -0.71 3.14; O 121: 0.62 1.85 2.71; O 77: 0.76 -3.76 -1.07; O 94: 2.40 2.38 0.53; O 119: 3.81 -0.65 -2.04; Zn 28: 3.46 0.89 1.41; O 146: 1.36 -3.33 1.75", "atoms": [{"line": "O 1s of atom 101", "is": "a hydroxyl's O", "neighbours_(and_how_many_O_each_metal_has)": "In at 2.10 Å (5 O), Zn at 2.26 Å (5 O), In at 2.28 Å (5 O); H at 0.990 Å", "from_the_defect_Å": 0.99, "in_the_perfect_film": "In at 2.08 Å (6 O), Zn at 2.09 Å (5 O), Zn at 2.09 Å (4 O), In at 2.14 Å (6 O)", "moved_from_there_Å": 0.64, "initial-state_shift_in_r²SCAN_eV": 0.71, "of_which_the_change_from_the_perfect_film_eV": 1.24, "shift_with_the_hole_eV": {"r²SCAN": 1.13, "LAK": 1.25, "HSE06": 1.17}}, {"line": "In 3d of atom 6", "is": "the nearest metal to an H on metal", "neighbours": "O at 2.10, 2.11, 2.15 and 2.19 Å; H at 1.90 Å; nearest metal Zn at 3.22 Å", "from_the_defect_Å": 1.9, "in_the_perfect_film": "O at 2.12, 2.12, 2.12, 2.16 and 2.23 Å; nearest metal Ga at 3.24 Å", "moved_from_there_Å": 0.18, "initial-state_shift_in_r²SCAN_eV": 0.51, "of_which_the_change_from_the_perfect_film_eV": 0.23, "shift_with_the_hole_eV": {"r²SCAN": 0.37, "LAK": 0.34, "HSE06": 0.4}}], "other_atoms_within_4_Å": {"columns": "the atom (and its neighbours), its distance from the defect in Å, its initial-state shift in r²SCAN, and the change in that from the perfect film, in eV", "rows": ["O 79 (InGaZn, was In2GaZn) 1.81 0.04 0.09", "In 4 (5 O and 1 H, was 6 O) 2.09 0.55 0.53", "Zn 60 (4 O, was 5 O) 2.49 0.45 0.24", "O 100 (In2Zn2) 2.54 0.34 -0.09", "In 1 (5 O, was 6 O) 2.59 0.66 0.93", "O 145 (InZn3) 2.65 0.58 0.30", "Zn 55 (4 O) 2.66 -0.30 0.03", "Zn 66 (5 O) 2.69 -0.18 0.27", "O 109 (Zn4) 2.71 0.28 0.57", "O 91 (InGaZn) 2.71 -0.06 0.32", "O 126 (In2Zn2) 2.78 -0.09 0.18", "O 93 (In2Zn2) 2.92 0.66 0.45", "Zn 48 (3 O, was 4 O) 2.99 0.70 0.36", "O 103 (InGaZn2) 3.05 0.23 0.19", "Ga 18 (4 O, was 5 O) 3.11 0.12 0.26", "In 0 (5 O) 3.14 -0.04 0.03", "O 106 (InGaZn2) 3.15 0.74 0.59", "Zn 30 (4 O) 3.15 0.16 0.01", "In 5 (5 O) 3.17 0.08 0.20", "O 134 (In2Zn2) 3.23 0.38 0.04", "O 121 (InGaZn) 3.33 -0.44 0.06", "O 77 (InGaZn) 3.35 0.18 -0.06", "O 94 (InGa2Zn) 3.42 0.61 -0.03", "O 119 (GaZn2) 3.59 -0.16 0.22", "Zn 28 (4 O) 3.84 0.07 -0.17", "O 146 (InGa2Zn) 4.00 0.96 0.05"]}, "initial-state_shifts_in_r²SCAN_of_the_cell's_82_O_other_than_a_hydroxyl's": {"mean_change_from_the_perfect_film_of_the_15_within_4_Å_eV": 0.19, "greatest_eV": {"here": 0.96, "at_the_same_sites_in_the_perfect_film": 1.05}, "number_over_+0.8_eV": {"here": 3, "at_the_same_sites_in_the_perfect_film": 3}}, "rough_addition_to_the_shifts_beside_the_defect_if_it_were_alone,_with_no_background_or_free_carriers,_as_a_point_charge_in_the_film's_calculated_static_permittivity_eV": 0.46, "mean_seconds_for_one_hole_on_16_vCPUs,_with_the_last_two_starting_from_r²SCAN's_orbitals": {"the start in PBEsol": 174, "r²SCAN": 244, "LAK": 338, "HSE06": 2238}, "run_times": ["r²SCAN ground state, with core levels and field gradients, in VASP, 2 runs (154 to 155 atoms): 434 to 578 s each on 16 vCPUs (AMD EPYC, Intel Xeon).", "single points with a core hole in r²SCAN, then LAK, then HSE06, in VASP, 2 runs (155 atoms): 2,932 to 3,059 s each on 16 vCPUs (Intel Xeon).", "LAK ground state, with core levels and field gradients, in VASP (155 atoms): 605 s on 16 vCPUs (AMD EPYC).", "HSE06 ground state, with core levels and field gradients, in VASP (155 atoms): 2,857 s on 16 vCPUs (Intel Xeon)."]}